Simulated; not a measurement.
{"material": "amorphous Si₈₆Zr₁₄ oxynitride with 55% N", "family": "silicate glasses and oxynitrides", "design": {"base": "Si", "second": "Zr", "second_percent": 14, "third": null, "third_percent": 0, "fourth": null, "fourth_percent": 0, "nitrogen": 55}, "nominal_atomic_percent": {"N": 33.59, "O": 27.48, "Si": 33.48, "Zr": 5.45}, "method": "One cell of this glass, which learned potentials quenched from the melt and DFT then relaxed. One cell's values scatter about the glass's. Springs kept the hot anions from pairing. So fast a quench leaves more disorder than a real glass has, and the composition may really crystallise or unmix. VASP then calculated the cells in r²SCAN+rVV10 at one k-point, without spin. A cell counts as relaxed if no force is over 0.15 eV/Å. A learned potential proposes how the ions follow a strain or a field, and directions in which it slides are pinned. That can leave one cell's modulus a fifth too high. The moduli are Voigt's averages, an upper bound. Neighbours are counted within 1.32 times the cation's usual distance to its three nearest anions, and their means are over the cations. The mean bond length averages each kind of bond's median. The formation energy is from the elements' crystals and molecules, whose runs had their own cutoff and k-meshes, with no correction. The electrons' responses are plain r²SCAN's. The spectrum is of independent electrons on a finer mesh, with the empty bands raised by HSE06's shift. Tauc's line is fitted where α is 30,000 to 200,000 per cm, and no gap is given where it ends well below the cells' lowest transitions. The index is at 633 nm, from ε∞ in a finite field, with that spectrum's dispersion.", "check_against_measurements": {"summary": "Against measurements on dense films and bulk glasses of oxides and oxynitrides, this method's mean error, and its root-mean-square error in a change, were: density 1% low and 5% (45 cases); Young's modulus 18% low and 21% (29 cases); index 1% high and 3% (34 cases); dielectric constant κ 3% low and 37% (76 cases); Tauc gap 13% low and 23% (31 cases, and 1 with no value). Over amorphous materials of all sorts, they were 1% high and 2% for 50 bond lengths, and 1% high and 13% for 53 coordination numbers. No formation energy or thermal conductivity was compared.", "properties": {"density": {"bar": "met", "least_change_taken_as_resolved": "12%"}, "Young's modulus": {"bar": "missed, with an error in a change of 21% (23% among films), against a bar of 11% and 64% for predicting no change", "least_change_taken_as_resolved": "26%"}, "refractive index": {"bar": "missed, with an error in a change of 4.1% among films, against a bar of 3.5% and 19% for predicting no change", "least_change_taken_as_resolved": "7%"}, "dielectric constant κ": {"bar": "missed, with an error in a change of 37% (45% among films), against a bar of 15% and 90% for predicting no change", "least_change_taken_as_resolved": "57%"}, "Tauc gap": {"bar": "missed, with an error in a change of 23%, against a bar of 9% and 39% for predicting no change", "least_change_taken_as_resolved": "26%"}, "mean bond length": {"bar": "missed, with an error in a change of 2.7% among films, against a bar of 2% and 22% for predicting no change", "least_change_taken_as_resolved": "4%"}, "mean coordination number": {"bar": "missed, with an error in a change of 13% (15% among films), against a bar of 10% and 69% for predicting no change", "least_change_taken_as_resolved": "17%"}}}, "atoms_in_the_cell": {"N": 34, "O": 29, "Si": 35, "Zr": 5}, "density_g_per_cm3": 3.162, "youngs_modulus_gpa": 167.443, "mean_coordination": 4.175, "mean_bond_length_angstrom": 1.77, "formation_energy_ev_per_atom": -1.926, "static_dielectric_constant": 8.257, "refractive_index": 1.902, "tauc_gap_ev": 4.09, "bulk_modulus_gpa": 121.468, "shear_modulus_gpa": 65.909, "electronic_dielectric_constant": 3.517, "hse06_gap_between_levels_at_gamma_ev": 4.144, "failures": [], "structure_from_the_learned_potential": {"cubic_cell_side_angstrom": 10.781, "positions_angstrom": {"N": [[1.846, 9.543, 1.961], [8.63, 2.392, 1.555], [1.875, 2.898, 4.455], [10.682, 3.162, 2.57], [2.63, 6.648, 0.75], [5.469, 6.727, 9.622], [0.272, 8.338, 4.132], [3.036, 0.57, 0.271], [7.831, 10.232, 7.797], [3.707, 9.899, 6.01], [8.265, 0.196, 10.69], [6.408, 10.047, 5.275], [7.146, 1.995, 6.219], [2.93, 10.421, 8.378], [1.658, 7.581, 8.838], [4.36, 9.781, 3.165], [8.976, 9.351, 5.621], [4.388, 4.33, 0.327], [4.797, 7.589, 4.54], [0.907, 9.324, 6.708], [9.208, 4.92, 7.135], [8.11, 3.69, 3.972], [8.096, 7.425, 0.897], [10.048, 2.593, 5.543], [6.368, 4.238, 8.843], [1.714, 4.841, 10.036], [5.202, 8.759, 8.314], [10.236, 3.144, 10.465], [9.816, 7.773, 7.749], [1.661, 2.027, 9.189], [7.444, 7.316, 7.466], [8.864, 5.754, 9.592], [1.365, 1.156, 6.587], [0.467, 0.078, 4.354]], "O": [[0.582, 5.326, 3.961], [8.12, 9.295, 3.048], [10.597, 3.067, 8.06], [5.414, 7.23, 1.634], [1.288, 4.261, 6.569], [10.113, 0.553, 8.539], [10.751, 6.897, 0.223], [5.772, 9.416, 0.213], [4.222, 2.102, 2.197], [5.433, 0.548, 7.464], [5.695, 3.99, 2.777], [1.054, 9.811, 10.199], [9.213, 5.136, 1.6], [5.929, 5.034, 5.177], [3.507, 8.743, 10.41], [2.315, 4.246, 2.039], [6.166, 2.366, 0.527], [6.694, 0.4, 1.941], [0.345, 0.886, 1.134], [4.394, 2.019, 9.14], [2.378, 7.063, 3.614], [4.809, 6.37, 7.0], [3.34, 5.208, 5.145], [7.789, 1.911, 8.842], [6.764, 5.166, 0.632], [3.837, 3.155, 6.619], [7.207, 6.051, 3.129], [1.048, 6.783, 6.118], [8.436, 0.849, 4.24]], "Si": [[8.837, 6.371, 7.996], [4.699, 6.14, 5.388], [9.252, 6.275, 0.383], [4.46, 10.016, 7.55], [2.261, 9.078, 9.428], [0.716, 1.713, 5.047], [9.062, 3.775, 2.511], [0.698, 7.755, 7.398], [4.847, 9.281, 4.725], [1.559, 10.667, 0.733], [7.462, 1.428, 0.897], [6.712, 4.675, 3.822], [10.29, 2.274, 1.123], [2.848, 4.976, 0.662], [2.2, 10.424, 6.692], [6.838, 0.336, 6.607], [8.517, 0.474, 9.014], [1.232, 3.966, 3.216], [5.814, 7.171, 7.965], [1.069, 6.812, 4.472], [10.461, 3.948, 6.576], [3.096, 1.206, 9.518], [2.668, 3.842, 5.737], [7.931, 10.068, 4.422], [8.361, 2.297, 5.029], [0.86, 3.462, 9.652], [10.625, 9.491, 5.36], [5.032, 8.347, 10.0], [5.106, 3.243, 1.474], [8.457, 8.731, 7.166], [1.419, 6.564, 10.33], [6.845, 6.484, 1.612], [5.693, 5.096, 10.161], [0.911, 9.623, 3.257], [0.518, 1.507, 8.04]], "Zr": [[3.645, 7.863, 2.409], [8.55, 3.804, 9.008], [7.625, 9.389, 1.117], [5.528, 2.8, 7.657], [4.637, 0.267, 1.662]]}}, "structure_relaxed_by_dft": {"cubic_cell_side_angstrom": 10.77, "positions_angstrom": {"N": [[1.856, 9.526, 1.957], [8.617, 2.401, 1.561], [1.878, 2.895, 4.453], [10.671, 3.154, 2.574], [2.627, 6.636, 0.745], [5.472, 6.718, 9.621], [0.265, 8.33, 4.121], [3.035, 0.573, 0.273], [7.809, 10.219, 7.789], [3.707, 9.868, 6.002], [8.251, 0.224, 10.669], [6.399, 10.032, 5.255], [7.132, 1.989, 6.191], [2.929, 10.409, 8.37], [1.663, 7.575, 8.82], [4.353, 9.758, 3.157], [8.957, 9.348, 5.614], [4.384, 4.329, 0.334], [4.783, 7.57, 4.527], [0.907, 9.315, 6.692], [9.198, 4.9, 7.144], [8.108, 3.701, 3.974], [8.084, 7.423, 0.888], [10.038, 2.583, 5.545], [6.382, 4.235, 8.848], [1.702, 4.836, 10.016], [5.189, 8.748, 8.322], [10.229, 3.122, 10.454], [9.804, 7.761, 7.721], [1.67, 2.017, 9.176], [7.428, 7.31, 7.462], [8.861, 5.756, 9.581], [1.372, 1.148, 6.577], [0.464, 0.077, 4.345]], "O": [[0.575, 5.315, 3.951], [8.118, 9.28, 3.033], [10.603, 3.06, 8.061], [5.411, 7.236, 1.607], [1.288, 4.255, 6.564], [10.088, 0.557, 8.515], [10.744, 6.91, 0.212], [5.768, 9.43, 0.212], [4.218, 2.101, 2.217], [5.425, 0.547, 7.438], [5.678, 4.013, 2.791], [1.051, 9.795, 10.192], [9.222, 5.149, 1.604], [5.929, 5.037, 5.193], [3.5, 8.728, 10.417], [2.317, 4.234, 2.035], [6.161, 2.385, 0.539], [6.687, 0.405, 1.944], [0.336, 0.872, 1.141], [4.419, 2.002, 9.142], [2.372, 7.054, 3.613], [4.776, 6.368, 7.005], [3.338, 5.195, 5.13], [7.752, 1.92, 8.799], [6.766, 5.155, 0.644], [3.828, 3.151, 6.634], [7.203, 6.065, 3.136], [1.043, 6.772, 6.109], [8.433, 0.849, 4.221]], "Si": [[8.824, 6.362, 7.982], [4.685, 6.134, 5.39], [9.246, 6.281, 0.378], [4.46, 10.001, 7.541], [2.266, 9.068, 9.417], [0.719, 1.71, 5.042], [9.059, 3.787, 2.516], [0.7, 7.75, 7.385], [4.844, 9.257, 4.713], [1.562, 10.653, 0.733], [7.45, 1.44, 0.902], [6.712, 4.686, 3.834], [10.275, 2.263, 1.133], [2.84, 4.966, 0.658], [2.204, 10.404, 6.671], [6.83, 0.338, 6.585], [8.489, 0.483, 8.993], [1.235, 3.955, 3.214], [5.795, 7.161, 7.964], [1.056, 6.802, 4.463], [10.448, 3.937, 6.575], [3.107, 1.204, 9.509], [2.67, 3.832, 5.735], [7.919, 10.058, 4.406], [8.353, 2.294, 5.018], [0.858, 3.447, 9.628], [10.605, 9.478, 5.353], [5.03, 8.332, 10.012], [5.094, 3.25, 1.491], [8.439, 8.72, 7.154], [1.421, 6.559, 10.312], [6.841, 6.484, 1.614], [5.694, 5.087, 10.157], [0.911, 9.614, 3.249], [0.525, 1.492, 8.028]], "Zr": [[3.626, 7.844, 2.392], [8.568, 3.794, 9.038], [7.632, 9.39, 1.103], [5.543, 2.799, 7.657], [4.629, 0.268, 1.671]]}}, "run_times": ["melt and quench on the learned potential PET-MAD-S 1.6 (with VASP's single points, to correct its pressure), 6 runs (95 to 103 atoms): 3,939 to 8,900 s each on 4 vCPUs (AMD EPYC).", "r²SCAN+rVV10 relaxation in VASP, 6 runs (95 to 103 atoms): 212 to 352 s each on 16 vCPUs (AMD EPYC, Intel Xeon).", "r²SCAN response to a field in VASP, 4 runs (95 to 103 atoms): 638 to 1,887 s each on 16 vCPUs (AMD EPYC, Intel Xeon).", "r²SCAN+rVV10 force constants in VASP, 4 runs (95 to 103 atoms): 475 to 745 s each on 16 vCPUs (AMD EPYC).", "r²SCAN+rVV10 elastic constants in VASP, 6 runs (95 to 103 atoms): 523 to 761 s each on 16 vCPUs (AMD EPYC, Intel Xeon).", "HSE06 levels in VASP, 4 runs (95 to 103 atoms): 123 to 251 s each on 16 vCPUs (AMD EPYC).", "r²SCAN optical spectrum in VASP, 4 runs (95 to 103 atoms): 387 to 745 s each on 16 vCPUs (AMD EPYC, Intel Xeon)."]}